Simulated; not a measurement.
{"formula": "CdSiSb2", "space_group": "I-42d", "property": "point defect", "of": {"defect": "Si on Sb's site"}, "method": {"name": "HSE06 supercell at one k-point, with the atoms held where r²SCAN+rVV10 left them after a search in PBEsol, and corrected for its size", "program": "VASP 6.6.1, with our DFT code for the band gap and the permittivities, and pydefect 0.10.1 for the correction"}, "notes": ["Charges from +1 to −1 were calculated, in a supercell of 48 atoms whose images lie 11.6 Å apart. There, at one mean-value k-point, away from Γ, VASP relaxed eight defect structures with PBEsol, and then, with r²SCAN+rVV10, the best at each charge that the defect held. A relaxation stops, often at its first step in the second functional, once it is predicted to gain under 4 meV more in the first or 8 meV in the second, and that gain is counted. One that runs out of steps may have up to 50 meV left. The size correction (after Kumagai and Oba) uses a static permittivity of 16.0.", "Only the nearest neighbours are listed, so longer bonds may be left out.", "A shallow level's depth isn't the hybrid's own, since the model takes its mass and permittivity from the study in r²SCAN.", "The remaining notes are on the crystal's structure and ground state.", "Without spin–orbit coupling, a narrow gap in r²SCAN+rVV10 of a compound of Sb, Te, Hg or Tl can be too wide as well as too narrow.", "With spin–orbit coupling a gap in r²SCAN+rVV10 is usually too narrow, so it needn't be nearer the real one than the gap without."], "values": {"host_band_gap_eV": 0.94, "stable_charges": [0, -1], "transition_levels": [{"charges": "0/-1", "above_valence_band_eV": 0.01, "below_conduction_band_eV": 0.93, "kind": "shallow acceptor"}]}, "structure": {"cell": {"a": 6.318, "c": 11.984}, "sites": [["Cd", "4a", 0, 0, 0], ["Si", "4b", 0, 0, 0.5], ["Sb", "8d", 0.2788, 0.25, 0.125]], "relaxed_in": "r²SCAN+rVV10", "starting_structure": "a calculated one from the Alexandria database"}, "ground_state": {"method": "r²SCAN+rVV10", "program": "our DFT code", "energy_above_hull_meV_per_atom": 79, "magnetic_order": "none"}, "notes_on_the_results": {"notes": ["VASP then ran HSE06 on two of the defect's structures and on the perfect cell, with the atoms held. Those are the states that were stable in r²SCAN or might become so, and the hybrid hasn't tested any other charge. The valence-band top is the perfect cell's highest level, moved by r²SCAN's step from its k-point to the true top, and the gap of 0.9 eV is HSE06's by our DFT code. These values leave out spin–orbit coupling, which narrows the ground state's gap by 0.14 eV.", "As the Fermi level rises through the gap, the defect's charge goes from 0 to −1. (0/−1) is shallow: no deeper state of its hole was found, and a hydrogen-like model with a calculated band mass of 0.24 free-electron masses binds it by roughly 0.013 eV. No positive state was found to be stable in the gap.", "Counting from the valence-band top, the study from r²SCAN+rVV10's energies, in the same gap, has (0/−1) shallow, about 0.013 eV from the valence-band top by a hydrogen-like model.", "At a charge of −1, it has 2 Si at 2.36 Å and 2 Cd at 2.56 Å, where Sb had 2 Si at 2.59 Å and 2 Cd at 2.80 Å."], "on_the_method": {"known_error": "This sort of defect wasn't checked systematically, but donors' levels deeper than 0.1 eV were 0.3 eV from measured ones on average, and anion vacancies' 0.5 eV."}}, "run_times": {"this_property": ["Our DFT code, r²SCAN single point, 2 runs (8 atoms): 6 s (36 k-points) and 9 s (200 k-points) on 4 vCPUs (AMD EPYC).", "Our DFT code, r²SCAN single point with band energies, 2 runs (8 atoms, 5×5×5 k-mesh): 9 s (bands at 3 k-points) and 19 s (bands at 61 k-points) on 4 vCPUs (AMD EPYC).", "Our DFT code, HSE06 single point with band energies (8 atoms, 75 k-points, bands at 2 k-points): 62 s on 16 vCPUs (AMD EPYC).", "Our DFT code, r²SCAN single point with band energies (8 atoms, 75 k-points, bands at 4 k-points): 15 s on 4 vCPUs (Intel Xeon).", "Our DFT code, r²SCAN DFPT Γ-point phonons, permittivity and Born charges with their ground state (8 atoms, 200 k-points, further k-points of its own for the field's response): 1.9 min on 16 vCPUs (Intel Xeon).", "pydefect, finite-size charge corrections, 8 runs: 2 to 3 s each on 4 vCPUs (AMD EPYC), summing to 21 s.", "Its runs, timed or not, include those on the perfect crystal, and the semilocal search for the defect's structures."]}}